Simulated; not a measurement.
{"formula": "Ce3TiSb5", "space_group": "P6_3/mcm", "property": "a calculation that gave no result", "of": {"calculation": "magnetocrystalline anisotropy", "settings": {"functional": "r2SCAN", "self-consistent": false}}, "method": {"name": "magnetocrystalline anisotropy, for the crystal as relaxed in r²SCAN+rVV10", "program": "dft"}, "notes": ["The remaining notes are on the crystal's structure and ground state.", "r²SCAN leaves the 4f electron of trivalent Ce at the Fermi level, which can make an insulator a metal. A partly filled 4f shell has several states in r²SCAN, and a calculation can end in one that is up to 0.1 eV per atom above the lowest.", "r²SCAN+rVV10 can give a metal moments that are too large, or that the real one lacks, and can choose the wrong order."], "caution": "The crystal's structure or ground state is in some doubt; see the notes after the results.", "structure": {"cell": {"a": 9.429, "c": 6.217}, "sites": [["Ce", "6g", 0.3833, 0, 0.25], ["Ti", "2b", 0, 0, 0], ["Sb", "4d", "1/3", "2/3", 0], ["Sb", "6g", 0.7479, 0, 0.25]], "relaxed_in": "r²SCAN+rVV10", "starting_structure": "a measured one from the Crystallography Open Database"}, "ground_state": {"method": "r²SCAN+rVV10", "program": "dft", "energy_above_hull_meV_per_atom": 0, "magnetic_order": "ferromagnetic", "kind_of_order_is_decided_in_this_method": false}, "notes_on_the_results": {"notes": ["The anisotropy is not settled, since the spins' response to spin–orbit coupling could not be solved.", "The remaining notes are on the crystal's structure and ground state.", "The magnetic order is undecided, since the lowest states are too close to rank with confidence."]}, "run_times": {"this_calculation": ["r²SCAN single point with force-theorem magnetic anisotropy, stopped by an error (18 atoms, 96 k-points, spin-polarised): 2.3 min on 16 vCPUs (AMD EPYC)."]}}